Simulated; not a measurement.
{"formula": "AlP", "space_group": "P6_3mc", "property": "surface energy and band edges", "of": {"face": "(1 1 -2 0)", "termination": "AlP, with AlP at 1.93 Å beneath it as cut"}, "method": {"name": "r²SCAN on a slab, with HSE06 for the band edges that are marked so", "program": "dft", "known_error": "In our tests on ten faces, ionisation energies were on average 0.4 eV off in HSE06 and 0.8 in r²SCAN, and up to 1.1 and 1.7 too low (MgO), and seven faces' affinities 0.3 and 0.4 eV off on average, and up to 0.9 and 1.2; the surface energy is untested."}, "notes": ["The band edges are the crystal's own, and leave out the face's states in the gap.", "The cut breaks 9.4 Al–P (2.37 Å) bonds per nm², for the two new faces together.", "The slab is bare and stoichiometric. A learned potential (PET-OMat) chose its cut and starting positions, from which r²SCAN relaxed it, with its middle held. A reconstruction may have been missed.", "The remaining notes are on the crystal's structure and ground state.", "The gap in r²SCAN is typically 20 to 30% too narrow, by our tests."], "structure": {"cell": {"a": 3.868, "c": 6.35}, "sites": [["Al", "2b", "1/3", "2/3", 0], ["P", "2b", "1/3", "2/3", 0.3748]], "relaxed_in": "r²SCAN", "starting_structure": "a calculated one from the Alexandria database", "slab": {"atoms": 40, "thickness_A": 19.3, "surface_cell": {"a": 6.35, "b": 6.7, "gamma": 90.0}}}, "values": {"surface_energy_J_per_m2": 0.94, "ionisation_energy_eV": 5.82, "electron_affinity_eV": 3.52, "ionisation_energy_hse06_eV": 6.06, "electron_affinity_hse06_eV": 3.4, "gap_at_face_eV": 2.15, "empty_surface_states_below_conduction_bottom_eV": 0.14, "tensile_surface_stress_averaged_over_directions_N_per_m": 0.5, "outer_atoms_move_out_from_slab_middle_A": {"Al": -0.44, "P": 0.15}}, "ground_state": {"method": "r²SCAN", "program": "dft", "energy_above_hull_meV_per_atom": 5, "magnetic_order": "none"}, "notes_on_the_results": {"notes": ["The remaining notes are on the crystal's structure and ground state.", "The crystal lies 5 meV per atom above another structure of this formula, a measured one (COD 9008831) in space group F-43m."]}, "run_times": {"this_property": ["The learned potential PET-OMat, first guess at the structure, which DFT may not use (4 atoms): 10 s on 4 vCPUs (Intel Xeon).", "The learned potential PET-OMat, screening and relaxations of candidate slabs, 3 runs (at most 128 atoms): from 33 s (1 face) to 2.4 min (12 faces) on 16 vCPUs (AMD EPYC), summing to 4.2 min.", "r²SCAN relaxation in a fixed cell, 6 runs (cell with vacuum): from 6 s (28 atoms, 15 k-points, 4 steps) to 28 s (52 atoms, 6 k-points, 4 steps) on 16 vCPUs, summing to 77 s.", "r²SCAN single point, 10 runs: from 3 s (4 atoms, 156 k-points) to 41 s (40 atoms, 12 k-points, cell with vacuum) on 4 vCPUs, summing to 2.5 min.", "r²SCAN single point, 2 runs (8 k-points, cell with vacuum): 6 s (36 atoms) and 10 s (52 atoms) on 16 vCPUs (AMD EPYC).", "r²SCAN single point with band energies, 3 runs (cell with vacuum): from 15 s (40 atoms, 12 k-points, bands at 16 k-points) to 50 s (52 atoms, 8 k-points, bands at 14 k-points) on 16 vCPUs, summing to 93 s.", "r²SCAN single point with band energies, 2 runs (4 atoms, bands at 1 k-point): 2 s (108 k-points) and 4 s (144 k-points) on 4 vCPUs.", "HSE06 single point with band energies (4 atoms, 144 k-points, bands at 1 k-point): 5 s on 16 vCPUs (AMD EPYC).", "HSE06 single point, 3 runs (cell with vacuum): from 8 s (28 atoms, 4 k-points) to 24 s (20 atoms, 8 k-points) on 16 vCPUs, summing to 47 s.", "Together these used 2.4 vCPU-hours.", "These runs were for 3 cuts of its faces together."]}}